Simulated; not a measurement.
{"property": "adsorption energy", "adsorbate": "CF3", "adsorbate_name": "trifluoromethyl radical", "adsorbate_formula": "CF3", "surface": "Ru(0001), with a full layer of H in fcc hollows", "series": ["Adsorption of CFx on Ru(0001), with a full layer of H in fcc hollows, changing the number of F", "Adsorption of CF3 on Ru(0001), changing how the surface is ended"], "definition": "The energy of the slab with one adsorbate, less those of the relaxed clean slab and the free adsorbate, so that a negative one means binding. It has no zero-point, thermal or spin–orbit term.", "method": "Plane-wave PAW DFT, with a dipole correction and Gaussian smearing of 0.2 eV, extrapolated to none. r²SCAN+rVV10 relaxed the slabs at a cutoff of 570 eV with a shifted 2×2 mesh, and their energies are single points with a shifted 3×3 mesh. rev-vdW-DF2 and vdW-DF2 each relaxed the lowest structure and its references again, with no search of its own (so a looser form may be lower in it) and with the slab scaled to its own lattice, at 510 eV (570 for vdW-DF2). The free adsorbate is in a box, at Γ with 0.01 eV of smearing. The DFT code's cutoffs are the middle of a smooth edge, and its single points have its search for lower electronic states. The slab's runs have no spin, and that with the adsorbate was tested for a magnetic state.", "slab": "The slab was cut from the bulk crystal, with 4 atomic layers. The lowest 2 are held at the bulk's places. Its cell has 64 Ru and 16 H, and one adsorbate on one side, which is 0.99 per nm².", "search": "The learned potential PET-MAD with D3 and another learned potential proposed poses from 208 starts and 48 further moves. DFT took a few steps in 10 trials, and went on to relax 4. The search was for the whole molecule, and didn't look for its reactions, whose products may lie much lower. Starts were put in contact, so a barrier may lie between the gas and a structure here.", "known_errors": "This sort of face wasn't checked against measurements. On others r²SCAN+rVV10 mostly bound small adsorbates too strongly, with mean errors of 23% for atoms, radicals and CO on bare metals, 31% for other molecules there and 41% on bare conducting compounds. Against the RPA on its own structures, on Cu, Ru, Mo and TiN, r²SCAN+rVV10 bound molecules more strongly by 0.42 eV on average (44%, in 38 cases), and atoms and radicals by 0.45 eV (12%, in 17). rev-vdW-DF2 did so by 21% and 13%. In 70 random cases, two searches that were at least as thorough as this one differed by over 0.05 eV in five (by up to 1.2 eV, or about 50%), and in a sixth only one of them found a minimum with the molecule whole. So a lower structure is missed in a few per cent or more. In 25 cases, 1.3 to 2 times the area moved the energy by 0.02 eV on average (1%), and 0.19 at most. On ten metallic faces two more held layers moved CO's and O's energies by 0.06 eV on average (2%), and by 0.13 at most.", "adsorption_energy_eV": {"r²SCAN+rVV10": -1.44, "rev-vdW-DF2": -1.43, "vdW-DF2": -1.25}, "agreement": "The 3 functionals agree on the sign. They span 0.19 eV, or 13% of r²SCAN+rVV10's value.", "lower_product_from_another_start": {"about": "So in r²SCAN+rVV10 the whole adsorbate is at best metastable. The barrier to this wasn't calculated and may be high, and other products may lie lower.", "binding": "It has become CHF3 (with H from the slab, with no bond to the surface). Within the slab 3 Ru–H bonds opened.", "energy_from_the_same_zero_eV": {"r²SCAN+rVV10": -1.98, "rev-vdW-DF2": -2.04, "vdW-DF2": -2.2}}, "in_r²SCAN+rVV10": {"geometry": {"about": "A bond here is a distance within 0.4 Å of the sum of two covalent radii, or 0.3 Å with H.", "binding": "Its C is bonded to 1 Ru of the surface.", "bonds_to_the_surface": {"adsorbate C (which had bonds to 3 F) to surface Ru (which had 3 H among its neighbours)": {"ang": [2.14], "bond_index_ICOBI": [0.63]}}, "height_of_its_lowest_C_over_the_outermost_Ru_ang": 2.43, "its_most_changed_bonds_free_and_adsorbed_ang": {"C–F": [[1.32, 1.354], [1.32, 1.354], [1.32, 1.354]]}, "angles_free_and_adsorbed_deg": {"at its bonded C": [[111.2, 111.2, 111.2], [105.7, 105.7, 105.7]]}, "largest_move_in_the_slab_but_for_H_ang": {"Ru": 0.3}, "shortest_distance_to_its_periodic_images_ang": 8.63}, "parts_of_the_energy_eV": {"straining_the_slab": 0.5, "straining_the_adsorbate": 0.26, "joining_the_two_in_those_shapes": -2.2}, "rVV10's_term_within_the_whole_eV": -0.26, "bader_charges_e": {"net_on_the_adsorbate's_atoms": -0.34, "at_its_closest_bonds_before_and_after": {"adsorbate C (which had bonds to 3 F)": [1.99, 1.7], "surface Ru (which had 3 H among its neighbours)": [0.21, 0.36]}}, "dipole_of_the_free_adsorbate_debye": 0.27, "work_function_clean_and_covered_eV": [5.08, 5.57], "d_band_centre_of_the_clean_site_from_the_fermi_level_eV": {"Ru": -1.82}, "moments_muB": {"free_adsorbate": 1.0, "clean_slab": 0.0, "slab_with_the_adsorbate": 0.0, "of_which_on_the_adsorbate_by_hirshfeld": 0.0}, "vibrations": {"about": "Harmonic and unscaled. The slab is fixed. Modes against the surface are rough, and those under 100 cm⁻¹ aren't listed.", "free_per_cm": [1230, 1227, 1079, 700, 505, 505], "adsorbed_per_cm": [1047, 1047, 1011, 711, 523, 522, 258, 258, 215], "change_of_zero_point_energy_on_adsorption_eV": 0.03}, "structure": {"about": "In Å, from the slab's nearest atom, with z along the outward normal.", "cell_ang": [[10.788, 0.0, 0.0], [-5.394, 9.343, 0.0], [0.0, 0.0, 24.0]], "adsorbate": ["C 0.00 0.00 2.14", "F -0.01 -1.24 2.67", "F 1.08 0.63 2.67", "F -1.08 0.63 2.67"], "nearest_atoms_of_the_slab": ["Ru 0.00 0.00 0.00", "H 1.43 -0.82 0.70", "H 0.00 1.65 0.69", "H -1.44 -0.82 0.69", "H -2.71 1.56 0.72", "H 2.71 1.56 0.72", "H 0.00 -3.12 0.72", "Ru -1.36 2.36 -0.31", "Ru -2.72 0.00 -0.31", "Ru 1.36 2.36 -0.31", "Ru -1.36 -2.36 -0.31", "Ru 2.72 0.00 -0.32", "Ru 1.36 -2.35 -0.32", "H -2.70 -3.12 0.73", "H 1.35 3.90 0.73", "H -1.35 3.90 0.73", "H -4.05 -0.78 0.73", "H 4.05 -0.79 0.73", "H 2.71 -3.12 0.73"]}}, "as_the_other_functionals_relaxed_it": {"rev-vdW-DF2": {"lattice_longer_by_percent": 0.5, "bond_from_its_C_to_Ru_ang": 2.17}, "vdW-DF2": {"lattice_longer_by_percent": 3.6, "bond_from_its_C_to_Ru_ang": 2.18}}, "orbital_levels_from_the_vacuum_eV": {"about": "An empty level within 1.2 eV of the vacuum is left out.", "r²SCAN+rVV10": {"free_adsorbate": {"highest_filled": -6.77, "lowest_empty": -2.92}}}, "runs_below": "They are those on the slab with its adsorbate, and any that ran out of memory. The references' had like inputs, and are left out with their warnings. The first steps were stopped after six on purpose, which the DFT code can call a failure.", "run_times": ["relaxations with a learned potential, and not DFT (84 atoms): 18 s on one shared H100.", "search for poses with the learned potential PET-MAD-S 1.6.0 and D3 (84 atoms): 558 s on 16 vCPUs (Intel Xeon).", "r²SCAN+rVV10 first steps from several poses in the DFT code, 4 runs (84 atoms): 187 to 1,588 s each on 8 vCPUs (AMD EPYC, Intel Xeon).", "r²SCAN+rVV10 relaxation, 3 runs (84 atoms): 220 to 373 s each on 8 vCPUs (AMD EPYC, Intel Xeon).", "r²SCAN+rVV10 forces at displaced structures, for vibrations, in the DFT code (84 atoms): 1,399 s on 8 vCPUs (AMD EPYC).", "r²SCAN+rVV10 single point (84 atoms): 870 s on 16 vCPUs (AMD EPYC).", "r²SCAN+rVV10 single point (84 atoms): 438 s on 8 vCPUs (AMD EPYC).", "rev-vdW-DF2 relaxation, 2 runs (84 atoms): 221 to 308 s each on 8 vCPUs (AMD EPYC, Intel Xeon).", "rev-vdW-DF2 single point, 2 runs (84 atoms): 113 to 210 s each on 8 vCPUs (Intel Xeon).", "vdW-DF2 relaxation, 2 runs (84 atoms): 113 to 159 s each on 8 vCPUs (AMD EPYC).", "vdW-DF2 single point, 2 runs (84 atoms): 174 to 366 s each on 8 vCPUs (AMD EPYC, Intel Xeon)."]}